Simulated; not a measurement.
{"material": "amorphous Si₇₉Al₂₁ oxide", "nominal_atomic_percent": {"Al": 7.25, "O": 65.46, "Si": 27.29}, "how_its_cells_were_made": "The learned potential PET-MAD-S 1.6 cooled 6 melts of about 100 atoms (starting temperature 3900 to 4400 K) at 86 to 97 K/ps, with its pressure corrected to DFT's, to 45% of their starting temperature, and then to 300 K in a few ps. VASP, in r²SCAN+rVV10 without spin, then relaxed each glass's atoms and volume at 0 K. Springs kept the hot anions from pairing. So fast a quench leaves more disorder than a real glass has, and the composition may really crystallise or unmix.", "cell": "Number 1 of 6. One cell's values scatter about the glass's.", "atoms_in_the_cell": {"Al": 8, "O": 66, "Si": 27}, "structure": {"method": "A learned potential's quench, last relaxed in r²SCAN+rVV10 by our DFT code.", "cubic_cell_side_angstrom": 11.066, "positions_angstrom": {"Al": [[5.39, 9.69, 4.2], [2.2, 9.35, 7.6], [7.34, 9.47, 6.84], [9.62, 10.1, 5.55], [6.29, 6.17, 2.45], [4.14, 8.0, 9.78], [7.83, 7.74, 4.24], [0.87, 3.97, 6.39]], "O": [[0.07, 10.73, 2.64], [4.48, 2.54, 2.73], [2.56, 3.61, 6.37], [11.04, 2.5, 6.35], [9.63, 6.4, 0.91], [0.56, 8.21, 2.83], [6.93, 9.0, 8.45], [5.7, 9.14, 2.56], [1.69, 4.28, 10.75], [5.24, 4.19, 4.74], [6.91, 2.37, 3.76], [9.42, 8.64, 9.3], [0.73, 1.91, 3.87], [4.14, 8.79, 4.89], [8.99, 4.9, 7.04], [3.31, 6.32, 10.42], [9.81, 5.1, 9.71], [9.2, 8.83, 6.73], [4.85, 9.11, 0.03], [6.26, 6.57, 4.21], [4.68, 0.2, 9.47], [3.08, 8.52, 1.89], [5.1, 6.88, 1.42], [8.28, 10.99, 6.43], [6.88, 10.91, 10.82], [7.86, 1.2, 8.72], [7.06, 4.14, 8.77], [3.28, 10.74, 7.23], [1.75, 6.28, 1.5], [0.46, 9.54, 7.88], [9.84, 3.67, 0.83], [6.89, 9.05, 5.15], [7.76, 7.28, 2.44], [4.86, 0.23, 3.84], [5.26, 6.81, 9.15], [11.03, 2.48, 9.86], [0.74, 4.55, 8.27], [6.23, 4.48, 2.34], [10.7, 6.95, 7.78], [2.57, 0.68, 2.48], [9.37, 9.21, 4.01], [9.29, 1.57, 4.54], [6.49, 5.57, 6.64], [2.37, 2.58, 8.8], [4.69, 0.44, 1.11], [5.18, 4.45, 10.58], [7.66, 4.96, 0.13], [9.53, 8.98, 1.44], [2.91, 8.8, 9.06], [7.62, 7.92, 10.94], [2.18, 8.06, 6.41], [2.53, 6.93, 3.96], [7.48, 2.4, 6.32], [0.8, 6.6, 10.05], [6.86, 2.44, 10.79], [7.91, 6.62, 8.63], [11.06, 5.12, 5.47], [11.04, 11.02, 5.5], [4.52, 2.08, 7.57], [8.67, 4.13, 4.62], [0.47, 1.73, 1.23], [9.15, 1.2, 0.02], [4.15, 6.34, 5.86], [3.93, 4.62, 8.32], [6.0, 0.12, 7.15], [8.92, 6.68, 5.02]], "Si": [[1.85, 5.88, 11.03], [10.85, 1.5, 5.13], [3.22, 7.57, 5.31], [8.65, 7.69, 1.11], [1.98, 7.5, 2.57], [1.0, 0.99, 2.57], [1.19, 3.41, 9.47], [9.27, 5.02, 0.17], [9.46, 5.27, 5.5], [6.69, 3.97, 10.35], [4.49, 5.47, 9.55], [4.17, 0.95, 2.59], [10.37, 2.24, 0.26], [7.6, 5.3, 7.77], [10.98, 5.88, 8.9], [5.51, 5.65, 5.38], [5.69, 3.39, 3.37], [10.45, 9.3, 2.75], [4.49, 0.46, 7.85], [7.72, 1.14, 10.34], [8.11, 2.63, 4.8], [4.68, 8.4, 1.6], [7.89, 8.06, 9.34], [7.39, 1.07, 7.19], [10.31, 8.54, 7.94], [5.26, 10.77, 10.89], [3.38, 3.22, 7.67]]}}, "density": {"method": "The volume that VASP's r²SCAN+rVV10 gave after the learned potential's quench.", "known_error": "It was 4% from the measured density (root mean square) in 45 oxide glasses and dense films.", "g_per_cm3": 2.49}, "thermal_conductivity": {"method": "Calculated by the harmonic theory of Allen and Feldman, in r²SCAN+rVV10 without spin, by our plane-wave PAW DFT code. That relaxed the cell's atoms again at its volume, to 0.003 eV/Å, and found its force constants by perturbation theory, at 500 eV and Γ. They were interpolated to 4×4×4 wavevectors, with the long-ranged forces of the Born charges. A mode's diffusivity sums its couplings to the others by the heat flux, and we gave that sum's delta function a Gaussian's standard deviation of 1.5 meV, which is four spacings of the lower half of the modes. The modes have Bose–Einstein statistics, and the structure is frozen at every temperature. Anharmonicity, the long free paths of sound waves, any electrons' heat and a film's interfaces are left out.", "known_error": "It usually reads low, and it failed its check on films. For about 55 bulk oxide glasses at room temperature, it gave a median 0.8 of the measured value, and 0.65 to 1.1 for eight in ten. About a quarter of those were measured as diffusivities, which we multiplied by our own heat capacities. For 19 oxide and nitride films the median was 0.8 too, but that range was 0.5 to 1.6, and it predicted the changes between one laboratory's films no better than assuming none. In–Zn and In–Ga–Zn oxides read 0.45 to 0.75, and no oxide of Hf or Zr could be checked. Other temperatures are nearly unchecked, and the cold values can be much lower still, as Si₃N₄'s was at 100 K.", "at_300_k_w_per_m_k": 0.96, "along_x_y_and_z_at_300_k_w_per_m_k": [0.973, 0.971, 0.936], "by_temperature_w_per_m_k": {"100 K": 0.442, "150 K": 0.64, "200 K": 0.78, "250 K": 0.883, "300 K": 0.96, "400 K": 1.07, "500 K": 1.13, "600 K": 1.17}}, "dielectric_response": {"method": "Perturbation theory in r²SCAN+rVV10 by our DFT code, on a shifted 2×2×2 mesh, with the ions' part from the harmonic modes at Γ. One soft mode can dominate that part in a cell.", "known_error": "These weren't themselves checked against measurements. In 356 oxide cells both constants were a median 2% above those of a method in VASP, whose static constant erred by about 25% against measured oxides. That one was 1.6 to 1.8 times too high for five of nine films with much La or Zr, and only 0.4 to 0.6 of the four highest measured constants, those of Nb₂O₅, SrTa₂O₆, LaLuO₃ and a bismuth borate.", "electronic_dielectric_constant": 2.32, "static_dielectric_constant": 4.75, "mean_born_charges_e": {"Al": 2.7, "O": -1.64, "Si": 3.21}}, "run_times": ["r²SCAN+rVV10 relaxation, perturbation theory with a field and Allen–Feldman sums in our DFT code (101 atoms): 390 s on 16 vCPUs (AMD EPYC)."]}